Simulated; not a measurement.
{"formula": "YCu", "space_group": "Pm-3m", "property": "relaxed structure and ground state", "method": {"name": "r²SCAN", "program": "ABINIT 10.8.3", "in_general": "The crystal is relaxed with density functional theory in ABINIT, a plane-wave PAW code, using r²SCAN, a meta-GGA functional, with spin. DFT starts from a learned potential's guess (PET-MAD or PET-OMat) where that lies near the starting structure, and from the starting structure too where the guess goes far. A few collinear magnetic orders are tried wherever a moment survives, and the relaxation keeps the starting symmetry unless such an order lowers it. All this is at 0 K, for perfectly ordered crystals, without zero-point energy, spin–orbit coupling, a Hubbard U or long-range dispersion forces. ABINIT's PAW files are the JTH set, which was made with PBE."}, "values": {"volume_Å3_per_atom": 20.8, "density_g_per_cm3": 6.08, "formation_energy_eV_per_atom": -0.229, "band_gap_eV": 0.0, "magnetic_order": "none"}, "structure": {"cell": {"a": 3.465}, "sites": [["Y", "1a", 0, 0, 0], ["Cu", "1b", 0.5, 0.5, 0.5]], "relaxed_in": "r²SCAN", "starting_structure": "a calculated one from the Materials Project", "before_relaxation": {"space_group": "Pm-3m", "cell": {"a": 3.458}, "sites": [["Y", "1a", 0, 0, 0], ["Cu", "1b", 0.5, 0.5, 0.5]]}}, "notes_on_the_results": {"notes": ["Relaxed YCu: space group Pm-3m, 2 atoms in the primitive cell, 20.80 Å³ per atom, 6.08 g/cm³", "Neighbours: Y has 8 Cu at 3.00 Å and 6 Y at 3.47 Å. Cu has 8 Y at 3.00 Å and 6 Cu at 3.47 Å.", "Formation energy: −0.229 eV per atom, from hcp Y (space group P6_3/mmc, ferromagnetic in r²SCAN, unlike the real metal; the moments lower it by about 40 meV per atom) and fcc Cu (space group Fm-3m).", "Magnetism: no moments. No lower state came from starting with parallel spins.", "Band gap (r²SCAN): none, so it is a metal. The density of states at the Fermi level, averaged over about 0.1 eV, is 0.54 per eV per atom."]}, "run_times": {"this_calculation": ["ABINIT, r²SCAN single point, 3 runs (2 atoms, light settings): from 36 s (11×11×11 k-mesh) to 2.8 min (11×11×11 k-mesh, spin-polarised) on 16 vCPUs, summing to 5.4 min.", "The learned potential PET-OMat, finite-difference Hessian to precondition DFT's relaxation, 2 runs (2 atoms): 9 to 10 s each on 4 vCPUs.", "ABINIT, r²SCAN relaxation, 2 runs (2 atoms, 3 steps): 2.1 min (1,024 k-points) and 2.5 min (2,916 k-points) on 16 vCPUs (AMD EPYC).", "ABINIT, r²SCAN single point with band energies (2 atoms, 11×11×11 k-mesh, bands at 118 k-points): 68 s on 16 vCPUs (AMD EPYC).", "Together these used 3.0 vCPU-hours."]}}